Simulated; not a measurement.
{"material": "amorphous SiO₂/largely crystalline HfO₂ with an oxide layer of 75% Na and 25% In", "family": "dipole layers between amorphous silica and largely crystalline hafnia", "design": {"dopant": "In", "codopant": "Na", "share": 75}, "added_cations_1e14_per_cm2": {"In": 1.81, "Na": 5.44}, "method": "Learned potentials made this structure. NEP89 quenched the two films, and PET-MAD relaxed them, and then, with every mass set to 25 u, melted the middle of the stack at 5000 K, held it at 3200 K for 4.5 ps, cooled it to 1400 K in 9 ps and then to 100 K, and relaxed it. r²SCAN at 500 eV (PAW, Γ point, dipole correction) then relaxed it for up to 12 steps, towards 0.12 eV/Å. Atoms tagged 0 stayed where the potentials put them, and those tagged 2 moved as one body. The undoped stacks' and crystalline oxides' values were calculated beforehand in the DFT code, with the same PAW files. A threshold shift is the vacuum step of a blank, which is the same stack with a layer of HfO₂, less this stack's.", "check_against_measurements": "This method missed its check: for six elements, differences between mean shifts were 0.32 V off, where 0.25 was allowed and predicting no change gives 0.44. That supports a large change's direction, and not its size. The other quantities are unchecked. No measured shift was compared for In. No measured shift was compared for Na.", "limits": "There is no silicon channel, gate metal or fixed charge, and the layer was put at the interface by hand. The potentials have no explicit long-range electrostatics. PET-MAD's energies favour large dipoles more than r²SCAN's do, so it probably exaggerates differences between layers. The slab's free faces can set its gap. The melt's height is fixed by an assumed volume for each oxide, which the added thickness mostly repeats.", "note": "This is one small glass. Its step scatters from glass to glass by 0.6 to 1.2 V, depending on the layer, so only the mean of many is a prediction. A state's shares are as the DFT code divides it among the atoms, and another division would give other shares.", "zero_of_the_shifts": "The blank only adds HfO₂ to HfO₂, which should shift nothing, yet its vacuum step lies 0.26 ± 0.05 V from that of the stack with no layer, for an unknown cause. So the zero of these shifts is unsure by about that much, and those from the blank were mostly more negative than the measured ones.", "threshold_shift_of_all_cells_V": {"mean": -1.382, "standard_error": 0.087, "cells": 126, "mean_from_the_stack_with_no_layer": -1.115}, "r2SCAN": {"vacuum_step_hafnia_less_silica_eV": 2.926, "slab_gap_eV": 1.287, "highest_filled_state_shares": {"O": 0.95, "Si": 0.0, "Hf": 0.05, "Na": 0.0, "In": 0.0}, "lowest_empty_state_shares": {"O": 0.57, "Si": 0.38, "Hf": 0.0, "Na": 0.05, "In": 0.0}, "threshold_shift_V": -4.192, "largest_force_left_eV_per_angstrom": 0.11, "dopants": {"In": {"effective_coordination_number": 4.54, "oxygen_bond_angstrom": 2.151, "share_of_its_oxygens_on_Si": 0.4, "share_of_its_oxygens_on_Hf": 0.6}, "Na": {"effective_coordination_number": 4.06, "oxygen_bond_angstrom": 2.355, "share_of_its_oxygens_on_Si": 0.57, "share_of_its_oxygens_on_Hf": 0.52}}, "Si_O_Si_bridges": 44, "oxygens_on_one_Si": 8, "O_O_bonds": 0}, "structure_from_the_learned_potentials": {"cell_angstrom": [10.5, 10.5, 28.0], "elements": "O O Si O O O O O O Si Si O Si Si Si O O O Si O O O Si O O O Si Si O O Si O O O Si O Si O O Si O O O O O Si O Si O Si Si O O Si Si Si O O O O O Si O O O O Si Si O O O O Hf O O Hf Hf O O Hf O O O Hf O O O O O O O O O Hf O O O Hf Hf O O Hf O Hf O O Hf O Hf O Hf O O O Hf O Hf Hf O O O O O Hf Hf O Hf Hf Hf Hf O O O O O O Hf O O O O Hf O O O O Na Na O Na O Na Na Na In O In O", "tags": "01111011100000101111101111100001011011100010001001100011011011101101010121122121111122211211222211222111122221212111122222112112111111221122222211111111111111", "positions_angstrom": [[4.499, 5.243, 7.925], [1.97, 2.138, 9.443], [4.708, 6.383, 13.039], [7.99, 7.174, 10.534], [10.188, 7.808, 9.39], [5.368, 9.921, 7.754], [3.515, 6.96, 12.114], [10.238, 1.514, 11.77], [1.421, 5.371, 11.587], [0.792, 3.009, 8.575], [7.914, 2.068, 6.301], [8.447, 5.785, 8.434], [2.76, 0.124, 5.56], [0.438, 2.083, 5.79], [8.645, 7.338, 9.043], [2.792, 8.955, 5.147], [9.751, 4.063, 12.05], [8.026, 8.458, 8.132], [2.243, 6.675, 11.162], [6.717, 4.851, 11.135], [0.91, 10.205, 9.767], [0.823, 3.657, 5.406], [2.398, 0.534, 13.256], [6.194, 0.889, 9.76], [9.624, 9.486, 11.418], [7.961, 2.262, 10.993], [0.323, 5.077, 12.781], [3.788, 9.513, 7.948], [1.086, 4.467, 7.856], [6.609, 2.054, 5.296], [2.963, 7.455, 5.978], [5.479, 6.751, 9.809], [4.731, 3.863, 5.67], [3.42, 9.879, 13.791], [4.254, 5.734, 9.43], [4.02, 1.155, 5.142], [5.329, 4.082, 11.548], [1.465, 8.078, 11.244], [3.669, 9.535, 17.148], [8.201, 5.135, 6.977], [9.337, 1.757, 5.548], [6.716, 5.608, 6.408], [10.178, 6.47, 13.254], [8.079, 3.522, 7.005], [2.84, 0.066, 7.18], [6.01, 0.874, 8.17], [4.275, 4.418, 10.362], [5.057, 2.26, 5.828], [9.622, 5.495, 6.207], [9.491, 2.785, 11.126], [6.592, 1.43, 11.306], [3.342, 8.028, 7.455], [1.396, 0.926, 5.1], [5.08, 5.308, 6.395], [2.254, 0.625, 10.07], [6.638, 6.469, 10.96], [7.493, 1.018, 7.491], [2.738, 0.754, 11.611], [4.812, 4.762, 12.924], [1.676, 6.366, 5.995], [2.828, 6.453, 9.65], [9.948, 0.127, 12.589], [10.018, 3.06, 9.574], [4.261, 6.503, 5.597], [3.452, 10.063, 9.467], [7.302, 10.238, 17.199], [0.707, 5.04, 6.344], [0.294, 8.847, 10.482], [0.707, 1.94, 7.372], [1.002, 4.583, 14.175], [5.08, 1.998, 7.441], [0.935, 10.275, 13.148], [9.012, 4.748, 21.361], [5.71, 10.054, 19.264], [9.265, 7.971, 15.706], [3.761, 2.161, 22.466], [7.261, 2.162, 22.468], [5.797, 9.218, 15.396], [5.51, 6.11, 22.841], [1.757, 8.934, 17.751], [1.65, 10.15, 19.261], [3.363, 3.553, 16.861], [7.172, 4.524, 17.303], [8.961, 8.955, 17.5], [0.257, 8.884, 21.085], [9.013, 3.306, 22.89], [3.76, 8.884, 21.082], [1.859, 2.132, 18.756], [5.283, 4.784, 19.207], [3.764, 6.162, 20.883], [10.377, 7.768, 18.246], [5.54, 7.39, 19.221], [7.255, 8.883, 21.083], [9.005, 9.996, 21.368], [7.258, 6.164, 20.883], [9.006, 0.862, 22.841], [2.305, 4.801, 19.231], [0.523, 5.946, 18.722], [5.508, 10.0, 21.371], [7.265, 3.634, 21.075], [2.01, 3.303, 22.884], [0.147, 1.16, 18.596], [5.397, 2.121, 18.394], [10.293, 6.293, 15.295], [9.079, 5.254, 19.184], [0.261, 6.164, 20.881], [5.513, 4.75, 21.36], [5.509, 0.865, 22.847], [0.257, 7.407, 22.471], [8.999, 10.193, 19.234], [3.759, 7.408, 22.471], [0.716, 5.375, 16.851], [9.004, 8.552, 22.895], [7.436, 7.56, 17.64], [8.612, 3.297, 16.52], [2.212, 7.309, 18.817], [7.145, 5.868, 18.73], [0.259, 2.161, 22.465], [2.008, 6.108, 22.837], [3.763, 3.632, 21.073], [2.009, 0.861, 22.838], [0.256, 0.913, 20.882], [4.483, 7.167, 16.976], [7.037, 1.076, 18.773], [7.255, 7.408, 22.472], [5.463, 2.519, 11.71], [3.947, 6.317, 18.731], [2.008, 9.995, 21.366], [3.75, 8.532, 15.332], [5.649, 8.832, 17.698], [6.55, 0.292, 12.405], [8.72, 2.195, 18.378], [0.029, 2.486, 16.642], [0.141, 10.202, 17.121], [3.766, 0.913, 20.884], [2.008, 8.551, 22.894], [3.577, 2.994, 18.745], [1.82, 8.127, 15.753], [7.256, 0.914, 20.884], [0.261, 3.633, 21.071], [5.506, 8.555, 22.9], [2.012, 4.747, 21.36], [9.009, 6.11, 22.839], [5.511, 3.308, 22.886], [7.37, 2.12, 15.519], [4.577, 6.856, 14.51], [7.022, 6.866, 15.365], [4.709, 9.425, 11.906], [6.064, 7.063, 12.362], [8.872, 10.443, 9.056], [2.349, 1.827, 14.173], [6.508, 8.155, 6.719], [0.193, 9.542, 15.014], [5.489, 3.312, 16.235], [1.688, 3.221, 15.663], [8.897, 4.954, 15.368], [7.054, 0.238, 14.68], [8.962, 0.094, 13.825]]}, "structure_after_r2SCAN": {"cell_angstrom": [10.5, 10.5, 28.0], "elements": "O O Si O O O O O O Si Si O Si Si Si O O O Si O O O Si O O O Si Si O O Si O O O Si O Si O O Si O O O O O Si O Si O Si Si O O Si Si Si O O O O O Si O O O O Si Si O O O O Hf O O Hf Hf O O Hf O O O Hf O O O O O O O O O Hf O O O Hf Hf O O Hf O Hf O O Hf O Hf O Hf O O O Hf O Hf Hf O O O O O Hf Hf O Hf Hf Hf Hf O O O O O O Hf O O O O Hf O O O O Na Na O Na O Na Na Na In O In O", "tags": "01111011100000101111101111100001011011100010001001100011011011101101010121122121111122211211222211222111122221212111122222112112111111221122222211111111111111", "positions_angstrom": [[4.499, 5.243, 7.925], [1.974, 2.15, 9.414], [4.639, 6.302, 12.982], [7.949, 7.174, 10.519], [10.181, 7.801, 9.361], [5.368, 9.921, 7.754], [3.475, 6.837, 11.995], [10.18, 1.514, 11.665], [1.291, 5.374, 11.395], [0.792, 3.009, 8.575], [7.914, 2.068, 6.301], [8.447, 5.785, 8.434], [2.76, 0.124, 5.56], [0.438, 2.083, 5.79], [8.635, 7.339, 9.048], [2.792, 8.955, 5.147], [9.67, 4.082, 12.007], [8.014, 8.456, 8.131], [2.174, 6.658, 11.067], [6.663, 4.836, 11.027], [0.913, 10.207, 9.711], [0.823, 3.657, 5.406], [2.319, 0.547, 13.207], [6.208, 0.844, 9.738], [9.567, 9.502, 11.307], [7.912, 2.286, 10.917], [0.281, 5.105, 12.688], [3.788, 9.513, 7.948], [1.086, 4.467, 7.856], [6.609, 2.054, 5.296], [2.963, 7.455, 5.978], [5.447, 6.777, 9.764], [4.731, 3.863, 5.67], [3.308, 9.853, 13.689], [4.211, 5.765, 9.415], [4.02, 1.155, 5.142], [5.287, 4.057, 11.475], [1.466, 8.097, 11.19], [3.483, 9.508, 16.94], [8.201, 5.135, 6.977], [9.337, 1.757, 5.548], [6.716, 5.608, 6.408], [10.172, 6.521, 13.13], [8.079, 3.522, 7.005], [2.84, 0.066, 7.18], [6.01, 0.874, 8.17], [4.208, 4.439, 10.324], [5.057, 2.26, 5.828], [9.622, 5.495, 6.207], [9.44, 2.809, 11.08], [6.572, 1.423, 11.277], [3.342, 8.028, 7.455], [1.396, 0.926, 5.1], [5.08, 5.308, 6.395], [2.243, 0.635, 10.053], [6.593, 6.461, 10.925], [7.493, 1.018, 7.491], [2.712, 0.806, 11.575], [4.811, 4.69, 12.876], [1.676, 6.366, 5.995], [2.778, 6.478, 9.55], [9.883, 0.137, 12.503], [9.995, 3.078, 9.53], [4.261, 6.503, 5.597], [3.45, 10.076, 9.451], [7.198, 10.242, 16.926], [0.707, 5.04, 6.344], [0.287, 8.862, 10.442], [0.707, 1.94, 7.372], [1.068, 4.622, 14.0], [5.08, 1.998, 7.441], [0.874, 10.259, 13.001], [8.88, 4.727, 21.15], [5.611, 10.02, 19.028], [9.146, 8.028, 15.47], [3.628, 2.14, 22.255], [7.128, 2.141, 22.257], [5.648, 9.141, 15.224], [5.377, 6.09, 22.63], [1.608, 8.892, 17.598], [1.51, 10.129, 19.056], [3.326, 3.61, 16.742], [7.021, 4.596, 17.016], [8.843, 8.935, 17.301], [0.124, 8.864, 20.874], [8.881, 3.285, 22.679], [3.628, 8.863, 20.871], [1.764, 2.111, 18.498], [5.15, 4.739, 18.997], [3.632, 6.141, 20.672], [10.247, 7.669, 17.931], [5.393, 7.331, 18.997], [7.122, 8.862, 20.872], [8.873, 9.976, 21.157], [7.126, 6.143, 20.672], [8.874, 0.841, 22.63], [2.169, 4.76, 19.04], [0.401, 5.885, 18.539], [5.376, 9.979, 21.16], [7.132, 3.613, 20.864], [1.877, 3.282, 22.673], [0.041, 1.163, 18.398], [5.323, 2.097, 18.198], [10.349, 6.433, 15.184], [8.945, 5.213, 18.939], [0.128, 6.144, 20.67], [5.381, 4.729, 21.148], [5.377, 0.844, 22.636], [0.125, 7.386, 22.26], [8.849, 10.173, 19.006], [3.626, 7.387, 22.26], [0.759, 5.326, 16.666], [8.872, 8.531, 22.684], [7.313, 7.556, 17.453], [8.527, 3.348, 16.346], [2.054, 7.283, 18.676], [6.994, 5.845, 18.525], [0.126, 2.14, 22.254], [1.876, 6.087, 22.626], [3.63, 3.611, 20.862], [1.876, 0.841, 22.627], [0.124, 0.892, 20.671], [4.266, 7.166, 16.813], [6.951, 1.05, 18.581], [7.123, 7.387, 22.261], [5.405, 2.491, 11.579], [3.773, 6.25, 18.543], [1.876, 9.974, 21.155], [3.591, 8.46, 15.205], [5.52, 8.771, 17.515], [6.532, 0.283, 12.352], [8.589, 2.208, 18.18], [-0.089, 2.488, 16.461], [0.024, 10.179, 16.947], [3.634, 0.892, 20.673], [1.876, 8.53, 22.683], [3.506, 2.95, 18.598], [1.621, 8.001, 15.541], [7.124, 0.893, 20.674], [0.128, 3.612, 20.86], [5.373, 8.534, 22.689], [1.88, 4.726, 21.148], [8.877, 6.089, 22.628], [5.379, 3.287, 22.675], [7.317, 2.169, 15.31], [4.43, 6.768, 14.431], [7.074, 6.717, 15.24], [4.766, 9.405, 12.041], [5.999, 7.013, 12.329], [8.75, 10.439, 9.199], [2.221, 1.818, 14.134], [6.48, 8.139, 6.758], [0.117, 9.607, 14.888], [5.394, 3.288, 16.058], [1.594, 3.34, 15.634], [8.974, 5.021, 15.265], [7.009, 0.189, 14.712], [8.891, 0.116, 13.719]]}, "run_times": ["melt and quench of 2 cells with the learned potential PET-MAD, 64 runs (158 atoms): 2,750 to 7,012 s each on 4 vCPUs (AMD EPYC, Intel Xeon).", "r²SCAN relaxation, 126 runs (158 atoms): 117 to 786 s each on 16 vCPUs (AMD EPYC, Intel Xeon).", "HSE06 single point, 4 runs (158 atoms): 365 to 646 s each on 16 vCPUs (AMD EPYC)."]}